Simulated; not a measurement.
{"formula": "Ti2AlC", "space_group": "P6_3/mmc", "property": "lattice thermal conductivity", "of": {"temperature_K": 300}, "method": {"name": "the phonons' Boltzmann equation with three-phonon, four-phonon and isotope scattering but none by electrons, and wave-like tunnelling between branches, on forces from r²SCAN", "program": "The DFT code, phono3py 4.13 and FourPhonon 1.3, with our own scripts for the force constants", "known_error": "In our test on six metals, against the lattice's part in published calculations that have the electrons' scattering, three came within 15% and three were about 2 to 4 times too high, and four carbides and nitrides that we checked for their high values were 4 to 9 times too high."}, "notes": ["The crystal is taken as perfectly ordered, and any mixing of its elements on one kind of site, as in a solid solution, would usually lower the conductivity, and greatly if their masses differ widely.", "The conductivity is a mean over directions, for the perfect lattice as it is at 0 K, whether or not that survives to this temperature.", "The force constants were fitted to the forces in 78 randomly displaced supercells, without the long-range forces of Born charges, which need a gap.", "In r²SCAN the crystal has no gap, or one of under 0.1 eV. Heat that electrons carry, which is most of a good metal's, is left out, and so is their scattering of phonons. In our test, InAs, InSb and black phosphorus, whose calculated gaps are under 0.1 eV, came within 13% of their measured conductivities. Cu, TiC and θ-TaN came within 15% of the lattice's part in published calculations that have that scattering, but W was 4 times as high. Al was about 2 to 3.5 times as high as published even without it.", "The strongest bonds set the cubic forces' share, which says little of a loosely held atom.", "The carriers' medians are weighted by the heat that each mode carries, and that of the free path needn't be the product of the other two. These medians follow whichever modes still carry the heat, so more scattering can raise them.", "Branches are counted from the lowest at each wavevector.", "The phonons' mesh has 1,805 wavevectors, and a listed mode's share of the heat is that of all its equivalent wavevectors together. The modes nearest Γ also stand for the longer waves that the mesh misses, so their shares, and those of the lowest frequencies, depend on the mesh. The four-phonon rates are sampled at random, so the lifetime and share of a mode that is scattered mostly that way can be far off.", "The grains' walls are taken to scatter every phonon.", "The heat capacity and the diffusivity too are the vibrations' alone.", "The supercells' electrons are smeared by 0.2 eV, which weakens any anomaly that comes from the Fermi surface.", "Wavevectors q are in the reciprocal axes of the conventional cell."], "structure": {"cell": {"a": 3.055, "c": 13.717}, "sites": [["Ti", "4f", "1/3", "2/3", 0.5834], ["Al", "2c", "1/3", "2/3", 0.25], ["C", "2a", 0, 0, 0]], "relaxed_in": "r²SCAN", "starting_structure": "a calculated one from the Materials Project"}, "values": {"conductivity_W_per_m_K": 30, "conductivity_by_axis_W_per_m_K": {"a": 35, "b": 35, "c": 19}, "isotopically_pure_conductivity_W_per_m_K": 33, "conductivity_in_100_nm_grains_W_per_m_K": 18, "lattice_thermal_diffusivity_mm2_per_s": 13, "isochoric_heat_capacity_MJ_per_m3_K": 2.33, "heat_carriers": {"median_free_path_nm": 50, "median_speed_km_per_s": 3.6, "median_lifetime_ps": 13, "percent_of_heat_capacity_that_carries_half_the_heat": 4.0}, "frequency_below_which_heat_is_carried_cm-1": {"50%": 165, "90%": 254}, "percent_of_heat_by_frequency_cm-1": {"0 to 50": 8, "50 to 100": 19, "100 to 150": 18, "150 to 200": 18, "200 to 250": 25, "250 to 300": 8, "over 300": 3}, "percent_of_heat_by_branch": {"1": 11, "2": 13, "3": 16, "4": 7, "5": 11, "6": 8, "7 to 24": 33}, "modes_that_carry_the_most_heat": [{"branch": 3, "at": "q = (1/19, 0, 0)", "equivalent_wavevectors": 6, "frequency_cm-1": 58, "speed_km_per_s": 8.5, "lifetime_ps": 68, "percent_of_heat": 4.0}, {"branch": 3, "at": "q = (1/19, 0, 1/5)", "equivalent_wavevectors": 12, "frequency_cm-1": 69, "speed_km_per_s": 8.2, "lifetime_ps": 27, "percent_of_heat": 2.4}, {"branch": 1, "at": "q = (1/19, 0, 0)", "equivalent_wavevectors": 6, "frequency_cm-1": 35, "speed_km_per_s": 5.2, "lifetime_ps": 71, "percent_of_heat": 1.6}, {"branch": 2, "at": "q = (1/19, 0, 1/5)", "equivalent_wavevectors": 12, "frequency_cm-1": 44, "speed_km_per_s": 5.2, "lifetime_ps": 44, "percent_of_heat": 1.6}, {"branch": 1, "at": "q = (1/19, 0, 1/5)", "equivalent_wavevectors": 12, "frequency_cm-1": 44, "speed_km_per_s": 5.2, "lifetime_ps": 32, "percent_of_heat": 1.2}, {"branch": 2, "at": "q = (1/19, 0, 0)", "equivalent_wavevectors": 6, "frequency_cm-1": 35, "speed_km_per_s": 5.3, "lifetime_ps": 46, "percent_of_heat": 1.1}, {"branch": 2, "at": "q = (1/19, 0, 2/5)", "equivalent_wavevectors": 12, "frequency_cm-1": 63, "speed_km_per_s": 5.2, "lifetime_ps": 35, "percent_of_heat": 1.0}, {"branch": 3, "at": "q = (0, 0, 1/5)", "equivalent_wavevectors": 2, "frequency_cm-1": 41, "speed_km_per_s": 8.2, "lifetime_ps": 67, "percent_of_heat": 0.9}], "heat_capacity_weighted_anharmonic_linewidth_percent_of_frequency": 0.43, "cubic_forces_at_classical_thermal_displacements_percent_of_harmonic": 12, "four_phonon_percent_of_heat_carrying_phonons_scattering": 15, "tunnelling_percent_of_conductivity": 0}, "measured": ["Measured: thermal conductivity 12.5 W/(m K) (298 K, lattice part, Wiedemann-Franz electronic part subtracted).", "Measured: thermal conductivity 33 W/(m K) (298 K).", "Measured: thermal conductivity 46 W/(m K) (hexagonal MAX phase, ceramic, 298 K).", "Measured: thermal conductivity 12.5 W/(m K) (298 K, lattice part).", "Measured: thermal conductivity 27 W/(m K) (ceramic)."], "ground_state": {"method": "r²SCAN", "program": "dft", "energy_above_hull_meV_per_atom": 0, "magnetic_order": "none"}, "notes_on_the_results": {"notes": ["The conductivity would be 30% higher without four-phonon scattering, and 7% lower in the relaxation-time approximation.", "Our own correction for the longest sound waves, which phono3py's mesh samples poorly, gives 6% of the conductivity.", "A separate calculation of its harmonic spectrum, by frozen waves, found no imaginary mode at its own wavevectors."]}, "run_times": {"this_property": ["Drawing of randomly displaced supercells: 1 s on 4 vCPUs (Intel Xeon).", "r²SCAN single point, 82 runs: from 7 s (24 atoms, 48 k-points) to 55 s (40 atoms, 32 k-points) on 16 vCPUs, summing to 23 min.", "phono3py and FourPhonon, phonon Boltzmann transport with three-phonon scattering and randomly sampled four-phonon processes, after a fit of force constants to given forces (8 atoms, 1,805 three-phonon q-points): 3.8 min on 16 vCPUs (AMD EPYC).", "Together these used 7.2 vCPU-hours."]}}